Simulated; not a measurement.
{"material": "amorphous SiO₂/largely crystalline HfO₂ with an oxide layer of 50% Ce and 50% Sr", "family": "dipole layers between amorphous silica and largely crystalline hafnia", "design": {"dopant": "Sr", "codopant": "Ce", "share": 50}, "added_cations_1e14_per_cm2": {"Ce": 3.63, "Sr": 3.63}, "method": "Learned potentials made this structure. NEP89 quenched the two films, and PET-MAD relaxed them, and then, with every mass set to 25 u, melted the middle of the stack at 5000 K, held it at 3200 K for 4.5 ps, cooled it to 1400 K in 9 ps and then to 100 K, and relaxed it. r²SCAN at 500 eV (PAW, Γ point, dipole correction) then relaxed it for up to 12 steps, towards 0.12 eV/Å. Atoms tagged 0 stayed where the potentials put them, and those tagged 2 moved as one body. The undoped stacks' and crystalline oxides' values were calculated beforehand in the DFT code, with the same PAW files. A threshold shift is the vacuum step of a blank, which is the same stack with a layer of HfO₂, less this stack's.", "check_against_measurements": "This method missed its check: for six elements, differences between mean shifts were 0.32 V off, where 0.25 was allowed and predicting no change gives 0.44. That supports a large change's direction, and not its size. The other quantities are unchecked. No measured shift was compared for Ce. Measured with Sr alone, in other stacks: the most negative of five caps of unknown dose (Kirsch et al., Applied Physics Letters, 2008), whose shifts were 0.25 to 0.6 V in size (Sivasubramani et al., VLSI Symposium 2007).", "limits": "There is no silicon channel, gate metal or fixed charge, and the layer was put at the interface by hand. The potentials have no explicit long-range electrostatics. PET-MAD's energies favour large dipoles more than r²SCAN's do, so it probably exaggerates differences between layers. The slab's free faces can set its gap. The melt's height is fixed by an assumed volume for each oxide, which the added thickness mostly repeats.", "note": "This is one small glass. Its step scatters from glass to glass by 0.6 to 1.2 V, depending on the layer, so only the mean of many is a prediction. A state's shares are as the DFT code divides it among the atoms, and another division would give other shares.", "zero_of_the_shifts": "The blank only adds HfO₂ to HfO₂, which should shift nothing, yet its vacuum step lies 0.26 ± 0.05 V from that of the stack with no layer, for an unknown cause. So the zero of these shifts is unsure by about that much, and those from the blank were mostly more negative than the measured ones.", "threshold_shift_of_all_cells_V": {"mean": -0.709, "standard_error": 0.071, "cells": 123, "mean_from_the_stack_with_no_layer": -0.44}, "r2SCAN": {"vacuum_step_hafnia_less_silica_eV": -2.383, "slab_gap_eV": 0.465, "highest_filled_state_shares": {"O": 0.94, "Si": 0.05, "Hf": 0.0, "Ce": 0.0, "Sr": 0.01}, "lowest_empty_state_shares": {"O": 0.05, "Si": 0.0, "Hf": 0.0, "Ce": 0.95, "Sr": 0.0}, "threshold_shift_V": 0.558, "largest_force_left_eV_per_angstrom": 0.072, "dopants": {"Ce": {"effective_coordination_number": 5.07, "oxygen_bond_angstrom": 2.242, "share_of_its_oxygens_on_Si": 0.17, "share_of_its_oxygens_on_Hf": 0.72}, "Sr": {"effective_coordination_number": 4.98, "oxygen_bond_angstrom": 2.525, "share_of_its_oxygens_on_Si": 0.67, "share_of_its_oxygens_on_Hf": 0.39}}, "Si_O_Si_bridges": 43, "oxygens_on_one_Si": 10, "O_O_bonds": 0}, "structure_from_the_learned_potentials": {"cell_angstrom": [10.5, 10.5, 29.0], "elements": "O Si O O O O O O Si Si O O O Si O O O Si O O Si O O O Si Si O Si Si Si Si O O O O O O Si Si O Si O Si O O O O O Si Si O O O Si O O O Si O O Si O Si O O Si Si O O O O O Hf O O O Hf O O O O O O O O O Hf O Hf O O O O O O O Hf O O O O O Hf O Hf O O O Hf O Hf Hf Hf O O O Hf O Hf Hf O O O Hf Hf O Hf O Hf O O Hf O O O Hf O Hf Hf Hf O Hf O O O O O Ce Ce Ce O Ce O O O Sr O O Sr O Sr Sr O O", "tags": "11000011000111110101000110110001100010001001010111000100100101010110100021211122221122221212212211122111121222221212111121122122212211111212211111111111111111111111", "positions_angstrom": [[9.732, 4.031, 11.878], [0.809, 1.138, 9.2], [7.84, 9.416, 5.559], [8.157, 5.403, 7.348], [1.144, 0.239, 5.806], [3.814, 4.537, 5.546], [6.69, 9.002, 10.24], [6.527, 0.98, 9.705], [5.002, 1.686, 6.081], [2.759, 5.348, 6.509], [5.724, 2.92, 5.336], [1.726, 0.156, 10.123], [2.725, 8.885, 11.791], [1.848, 8.479, 13.108], [7.562, 5.439, 11.529], [6.121, 9.734, 12.852], [7.448, 3.324, 8.857], [9.136, 5.312, 11.153], [1.737, 1.59, 7.928], [5.753, 1.032, 15.391], [8.158, 5.497, 5.721], [0.932, 2.723, 5.608], [3.029, 6.828, 5.928], [9.327, 5.148, 9.575], [9.712, 8.179, 11.64], [9.995, 9.21, 8.611], [9.854, 8.656, 10.112], [0.324, 2.846, 11.722], [6.322, 9.556, 6.125], [4.019, 7.942, 6.543], [8.679, 4.283, 8.399], [5.38, 5.771, 9.867], [9.967, 6.581, 11.676], [1.177, 5.092, 6.408], [6.14, 9.698, 7.743], [0.122, 8.522, 5.563], [10.086, 1.57, 12.512], [4.744, 5.787, 8.405], [5.435, 4.437, 5.79], [9.903, 0.354, 8.661], [5.943, 5.748, 11.386], [5.652, 0.36, 5.465], [0.051, 3.935, 6.186], [2.099, 9.433, 14.434], [9.838, 3.474, 7.58], [5.107, 3.097, 10.054], [8.956, 8.503, 7.599], [0.242, 8.85, 12.704], [9.004, 1.764, 13.776], [6.074, 2.434, 9.022], [4.578, 7.365, 7.98], [5.369, 8.294, 5.711], [9.338, 4.465, 5.232], [6.658, 8.618, 11.814], [8.583, 6.984, 5.321], [2.973, 9.179, 6.452], [0.424, 2.4, 10.152], [1.333, 9.26, 6.41], [5.412, 1.902, 7.627], [1.658, 3.264, 12.493], [9.041, 8.372, 5.977], [5.766, 7.276, 11.908], [1.845, 1.586, 6.308], [8.224, 8.387, 12.236], [5.596, 4.886, 7.352], [3.095, 10.276, 10.957], [5.857, 10.037, 9.317], [3.397, 1.702, 5.899], [1.84, 6.972, 13.582], [3.217, 5.222, 8.092], [0.969, 8.95, 7.966], [6.674, 5.241, 5.091], [6.38, 7.704, 23.482], [6.502, 6.707, 14.494], [10.336, 5.965, 23.856], [1.089, 5.98, 19.33], [5.419, 6.999, 16.12], [9.318, 2.48, 20.295], [2.278, 9.462, 23.903], [5.083, 9.453, 23.852], [2.597, 4.206, 22.079], [10.377, 4.217, 21.892], [4.301, 10.011, 9.844], [7.774, 8.972, 16.233], [2.279, 5.956, 23.897], [7.852, 0.707, 22.091], [6.378, 0.704, 23.479], [7.524, 9.458, 23.909], [7.905, 6.15, 18.61], [10.383, 0.708, 21.896], [3.452, 0.872, 12.059], [10.329, 2.469, 23.846], [2.602, 0.706, 22.088], [9.39, 5.417, 15.19], [5.133, 7.698, 21.894], [7.855, 7.711, 22.098], [6.678, 9.943, 14.802], [7.863, 3.275, 16.139], [9.141, 9.452, 20.218], [5.126, 4.203, 21.886], [2.272, 2.46, 23.898], [1.117, 2.428, 19.218], [2.479, 2.441, 17.772], [4.941, 8.937, 15.659], [10.435, 0.658, 19.715], [10.385, 7.722, 21.903], [6.732, 5.784, 17.051], [7.849, 4.212, 22.086], [3.717, 5.955, 22.369], [7.52, 2.458, 23.897], [8.967, 5.961, 22.382], [1.129, 4.21, 23.476], [9.828, 3.867, 16.229], [5.132, 0.7, 21.891], [9.382, 7.661, 18.156], [5.082, 5.949, 23.848], [5.136, 7.571, 19.766], [1.649, 7.894, 16.94], [0.12, 7.824, 19.747], [4.955, 4.171, 19.782], [5.078, 2.456, 23.845], [5.423, 3.837, 15.148], [6.357, 5.669, 19.8], [1.135, 7.711, 23.486], [1.129, 0.71, 23.48], [3.843, 5.972, 20.186], [3.718, 9.457, 22.374], [7.525, 5.954, 23.907], [8.962, 2.462, 22.372], [3.894, 2.452, 20.311], [10.334, 9.469, 23.867], [3.713, 2.457, 22.368], [9.256, 4.519, 18.147], [6.143, 2.739, 19.058], [2.105, 1.114, 16.329], [8.108, 9.516, 18.154], [3.941, 0.973, 18.05], [6.375, 4.205, 23.474], [5.107, 0.815, 19.675], [8.971, 9.461, 22.386], [2.603, 7.709, 22.091], [10.356, 4.162, 19.773], [1.341, 3.989, 16.867], [6.588, 0.21, 18.513], [1.151, 9.503, 19.52], [8.425, 0.341, 14.258], [9.52, 0.434, 18.026], [2.55, 6.004, 17.61], [5.999, 2.591, 16.798], [7.169, 4.719, 14.317], [6.926, 7.981, 18.971], [3.016, 9.574, 16.582], [3.872, 3.966, 17.991], [9.195, 5.936, 20.3], [4.265, 7.548, 17.931], [3.102, 5.05, 13.504], [7.762, 2.736, 13.362], [3.728, 6.032, 15.805], [1.768, 1.273, 13.893], [5.308, 4.732, 12.456], [10.091, 7.779, 15.356], [5.556, 2.052, 12.092], [10.06, 2.388, 14.884], [4.359, 9.44, 20.191]]}, "structure_after_r2SCAN": {"cell_angstrom": [10.5, 10.5, 29.0], "elements": "O Si O O O O O O Si Si O O O Si O O O Si O O Si O O O Si Si O Si Si Si Si O O O O O O Si Si O Si O Si O O O O O Si Si O O O Si O O O Si O O Si O Si O O Si Si O O O O O Hf O O O Hf O O O O O O O O O Hf O Hf O O O O O O O Hf O O O O O Hf O Hf O O O Hf O Hf Hf Hf O O O Hf O Hf Hf O O O Hf Hf O Hf O Hf O O Hf O O O Hf O Hf Hf Hf O Hf O O O O O Ce Ce Ce O Ce O O O Sr O O Sr O Sr Sr O O", "tags": "11000011000111110101000110110001100010001001010111000100100101010110100021211122221122221212212211122111121222221212111121122122212211111212211111111111111111111111", "positions_angstrom": [[9.691, 3.972, 11.896], [0.801, 1.135, 9.175], [7.84, 9.416, 5.559], [8.157, 5.403, 7.348], [1.144, 0.239, 5.806], [3.814, 4.537, 5.546], [6.696, 8.95, 10.166], [6.527, 0.957, 9.706], [5.002, 1.686, 6.081], [2.759, 5.348, 6.509], [5.724, 2.92, 5.336], [1.7, 0.144, 10.107], [2.683, 8.758, 11.655], [1.851, 8.302, 12.978], [7.553, 5.363, 11.533], [6.037, 9.669, 12.723], [7.448, 3.324, 8.857], [9.129, 5.259, 11.151], [1.737, 1.59, 7.928], [5.677, 0.795, 15.269], [8.158, 5.497, 5.721], [0.932, 2.723, 5.608], [3.029, 6.828, 5.928], [9.336, 5.134, 9.582], [9.687, 8.14, 11.617], [9.995, 9.21, 8.611], [9.852, 8.63, 10.107], [0.24, 2.752, 11.667], [6.322, 9.556, 6.125], [4.019, 7.942, 6.543], [8.679, 4.283, 8.399], [5.396, 5.722, 9.847], [9.92, 6.542, 11.694], [1.177, 5.092, 6.408], [6.14, 9.698, 7.743], [0.122, 8.522, 5.563], [9.969, 1.425, 12.332], [4.744, 5.787, 8.405], [5.435, 4.437, 5.79], [9.903, 0.354, 8.661], [5.938, 5.686, 11.353], [5.652, 0.36, 5.465], [0.051, 3.935, 6.186], [2.174, 9.201, 14.334], [9.838, 3.474, 7.58], [5.095, 3.057, 10.056], [8.956, 8.503, 7.599], [0.242, 8.775, 12.692], [8.911, 1.566, 13.613], [6.078, 2.421, 9.02], [4.578, 7.365, 7.98], [5.369, 8.294, 5.711], [9.338, 4.465, 5.232], [6.64, 8.558, 11.722], [8.583, 6.984, 5.321], [2.973, 9.179, 6.452], [0.392, 2.417, 10.088], [1.333, 9.26, 6.41], [5.412, 1.902, 7.627], [1.57, 3.082, 12.483], [9.041, 8.372, 5.977], [5.764, 7.217, 11.855], [1.845, 1.586, 6.308], [8.196, 8.365, 12.209], [5.596, 4.886, 7.352], [3.063, 10.193, 10.901], [5.854, 10.025, 9.296], [3.397, 1.702, 5.899], [1.823, 6.783, 13.38], [3.217, 5.222, 8.092], [0.969, 8.95, 7.966], [6.674, 5.241, 5.091], [6.264, 7.401, 23.243], [6.508, 6.543, 14.35], [10.221, 5.662, 23.616], [0.993, 5.693, 19.112], [5.358, 6.757, 15.939], [9.206, 2.183, 20.054], [2.163, 9.158, 23.664], [4.968, 9.15, 23.613], [2.481, 3.903, 21.84], [10.262, 3.914, 21.653], [4.298, 9.986, 9.819], [7.712, 8.714, 16.045], [2.163, 5.652, 23.658], [7.737, 0.404, 21.852], [6.263, 0.401, 23.24], [7.409, 9.155, 23.67], [7.815, 5.862, 18.394], [10.268, 0.405, 21.656], [3.399, 0.728, 12.065], [10.213, 2.166, 23.607], [2.487, 0.403, 21.848], [9.364, 5.217, 15.03], [5.018, 7.395, 21.655], [7.74, 7.408, 21.859], [6.61, 9.739, 14.66], [7.801, 3.097, 15.915], [9.032, 9.151, 19.983], [5.01, 3.9, 21.647], [2.157, 2.157, 23.658], [1.017, 2.114, 19.03], [2.411, 2.162, 17.626], [4.896, 8.704, 15.516], [10.335, 0.362, 19.488], [10.27, 7.419, 21.664], [6.627, 5.472, 16.843], [7.734, 3.909, 21.847], [3.601, 5.652, 22.13], [7.404, 2.154, 23.658], [8.852, 5.658, 22.143], [1.013, 3.907, 23.236], [9.759, 3.649, 16.043], [5.016, 0.397, 21.652], [9.289, 7.363, 17.925], [4.966, 5.646, 23.608], [5.04, 7.275, 19.543], [1.574, 7.639, 16.77], [0.026, 7.524, 19.518], [4.865, 3.883, 19.563], [4.962, 2.153, 23.606], [5.359, 3.608, 14.917], [6.258, 5.378, 19.581], [1.019, 7.408, 23.246], [1.014, 0.407, 23.241], [3.732, 5.672, 19.933], [3.603, 9.154, 22.135], [7.409, 5.651, 23.668], [8.847, 2.158, 22.133], [3.757, 2.166, 20.053], [10.219, 9.166, 23.627], [3.598, 2.154, 22.129], [9.145, 4.227, 17.946], [6.042, 2.443, 18.854], [2.001, 0.866, 16.179], [8.017, 9.228, 17.964], [3.84, 0.653, 17.844], [6.259, 3.902, 23.235], [5.01, 0.52, 19.456], [8.856, 9.158, 22.147], [2.488, 7.406, 21.852], [10.261, 3.852, 19.546], [1.256, 3.739, 16.764], [6.501, -0.095, 18.339], [1.05, 9.209, 19.315], [8.355, 0.15, 14.128], [9.44, 0.132, 17.793], [2.476, 5.728, 17.409], [5.922, 2.445, 16.576], [7.146, 4.546, 14.109], [6.819, 7.678, 18.731], [2.965, 9.319, 16.417], [3.812, 3.694, 17.753], [9.093, 5.642, 20.069], [4.174, 7.274, 17.714], [3.051, 4.827, 13.326], [7.682, 2.543, 13.197], [3.676, 5.793, 15.602], [1.623, 1.018, 13.748], [5.301, 4.662, 12.404], [9.974, 7.584, 15.196], [5.48, 1.893, 12.046], [9.981, 2.172, 14.716], [4.249, 9.139, 19.953]]}, "run_times": ["melt and quench of 2 cells with the learned potential PET-MAD, 64 runs (164 atoms): 2,319 to 6,924 s each on 4 vCPUs (AMD EPYC, Intel Xeon).", "r²SCAN relaxation, 128 runs (164 atoms): 512 to 8,379 s each on 16 vCPUs (AMD EPYC, Intel Xeon).", "HSE06 single point, 4 runs (164 atoms): 915 to 1,430 s each on 16 vCPUs (Intel Xeon)."]}